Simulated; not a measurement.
{"formula": "La2MgPdO6", "space_group": "P2_1/c", "property": "Seebeck coefficient against doping and temperature", "of": {"carriers": "electrons"}, "method": {"name": "Boltzmann equation at a constant relaxation time, on r²SCAN's bands with spin–orbit coupling", "program": "The DFT code and BoltzTraP2 26.3.1", "known_error": "In our only tests with gaps over 1 eV in r²SCAN, on three oxides and TiCoSb, whose gaps reach 2.2 eV, it fell short of all 14 measured coefficients, typically by a third."}, "notes": ["BoltzTraP2 interpolated the bands from 147 k-points that symmetry leaves distinct, and misses further points near the edges by about 2 meV.", "Each mass is that of one parabolic band with as many electrons and the same conductivity or Seebeck coefficient.", "The values without an axis are for grains of all orientations side by side. In so low a symmetry the axes are the conductivity's principal ones, which are found anew at each doping and temperature.", "While one sign of carrier conducts, the coefficient depends on how the relaxation time changes with energy, and not on its length. The second set of values has scattering in proportion to the density of states, which in doped crystals missed measurements by more, nearly always falling short, and sometimes had the wrong sign.", "Doping only moves the Fermi level in the static crystal's bands, which is crude at 10²¹ per cm³. Phonon drag and polarons are left out, and whether the crystal can be so doped or so heated isn't calculated.", "The remaining notes are on the crystal's structure and ground state.", "In our tests on compounds of Rh, Ir, Pd, Pt or Au with oxygen or a halogen, the gap in r²SCAN was typically 30 to 50% narrower than HSE06's, which may itself be too wide."], "caution": "Some of these results are doubtful; see the notes after them.", "values": {"net_doping_per_cm3": [1e+18, 1e+19, 1e+20, 1e+21], "seebeck_coefficient_microvolt_per_K": {"300 K": [-661, -463, -270, -105], "600 K": [-748, -550, -353, -164], "900 K": [-787, -589, -391, -195]}, "seebeck_coefficient_with_scattering_by_density_of_states_microvolt_per_K": {"300 K": [-582, -385, -201, -58], "600 K": [-686, -488, -292, -114], "900 K": [-738, -539, -342, -152]}, "seebeck_coefficient_by_axis_microvolt_per_K": {"best conducting": {"300 K": [-665, -467, -273, -106], "600 K": [-751, -553, -356, -167], "900 K": [-792, -594, -396, -201]}, "second": {"300 K": [-659, -461, -268, -106], "600 K": [-748, -549, -352, -163], "900 K": [-785, -587, -388, -192]}, "third": {"300 K": [-660, -462, -269, -103], "600 K": [-745, -547, -349, -160], "900 K": [-783, -584, -386, -190]}}, "conductivity_over_relaxation_time_1e18_per_ohm_m_s": {"300 K": [0.014, 0.14, 1.4, 13], "600 K": [0.012, 0.12, 1.2, 11], "900 K": [0.0096, 0.096, 0.95, 8.7]}, "conductivity_over_relaxation_time_by_axis_1e18_per_ohm_m_s": {"best conducting": {"300 K": [0.016, 0.16, 1.6, 14], "600 K": [0.013, 0.13, 1.3, 12], "900 K": [0.011, 0.11, 1.1, 10]}, "second": {"300 K": [0.015, 0.15, 1.5, 13], "600 K": [0.012, 0.12, 1.2, 11], "900 K": [0.0097, 0.097, 0.96, 8.8]}, "third": {"300 K": [0.013, 0.13, 1.2, 11], "600 K": [0.01, 0.1, 1.0, 9.2], "900 K": [0.0081, 0.081, 0.81, 7.3]}}, "fermi_level_above_the_conduction_band_bottom_eV": {"300 K": [-0.13, -0.07, 0.0, 0.09], "600 K": [-0.32, -0.2, -0.08, 0.06], "900 K": [-0.54, -0.36, -0.18, 0.01]}, "conductivity_mass_in_electron_masses": {"300 K": [2.0, 2.0, 2.0, 2.2], "600 K": [2.4, 2.4, 2.4, 2.6], "900 K": [2.9, 2.9, 3.0, 3.2]}, "seebeck_mass_in_electron_masses": {"300 K": [3.7, 3.7, 3.7, 3.8], "600 K": [3.6, 3.6, 3.6, 3.5], "900 K": [3.2, 3.2, 3.2, 3.1]}, "highest_power_factor_over_relaxation_time_1e10_W_per_m_K2_s": {"300 K": 15, "600 K": 29, "900 K": 33}, "doping_at_that_power_factor_per_cm3": {"300 K": 5e+20, "600 K": 9e+20, "900 K": 1e+21}, "seebeck_coefficient_at_that_power_factor_microvolt_per_K": {"300 K": -144, "600 K": -173, "900 K": -195}, "gap_of_these_bands_eV": 2.05}, "structure": {"cell": {"a": 5.579, "b": 5.611, "c": 9.656, "beta": 125.22}, "sites": [["La", "4e", 0.2581, 0.0384, 0.7499], ["Mg", "2a", 0, 0, 0], ["Pd", "2d", 0.5, 0, 0.5], ["O", "4e", 0.1731, 0.017, 0.253], ["O", "4e", 0.2588, 0.71, 0.0429], ["O", "4e", 0.3346, 0.2156, 0.0433]], "relaxed_in": "r²SCAN", "starting_structure": "a calculated one from the Alexandria database"}, "ground_state": {"method": "r²SCAN", "program": "dft", "energy_above_hull_meV_per_atom": 0, "magnetic_order": "none"}, "notes_on_the_results": {"notes": ["The bands have a gap of 2.05 eV, against a gap of 2.09 eV without spin–orbit coupling. r²SCAN puts empty f bands too low and filled ones too high, so these results would be unreliable if the narrow f bands of La lay near a band edge, which this calculation doesn't tell.", "Within 0.3 eV of their bottom, the conduction bands have minima at Γ (one valley) and at the zone-boundary point k = (0.5, 0.5, −0.5) (one valley, shared by 2 bands, 0.01 eV higher). Here k is in the reciprocal axes of the conventional cell. Valleys with a barrier of under 15 meV between them count as one.", "The highest power factor is sought among the dopings of 10¹⁷ to 10²¹ per cm³ that give the coefficient the carriers' own sign, and leave the Fermi level within 0.5 eV of the gap. At 900 K it is still rising at one of those limits."]}, "run_times": {"this_property": ["r²SCAN+SOC single point with band energies, 2 runs (20 atoms, 36 k-points): 20 s (bands at 48 k-points) and 48 s (bands at 131 k-points) on 16 vCPUs (AMD EPYC).", "BoltzTraP2, band interpolation and Boltzmann transport (20 atoms, 15 bands, 147 irreducible k-points): 5 s on 4 vCPUs (AMD EPYC).", "BoltzTraP2, band interpolation and search for valleys (20 atoms, 15 bands, 147 irreducible k-points): 2 s on 4 vCPUs (AMD EPYC).", "Together these used 19 vCPU-minutes."]}}